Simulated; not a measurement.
{"material": "monolayer antimonene on TaS₂", "family": "contacts to monolayer semiconductors", "design": {"channel": "antimonene", "contact": "TaS2", "face": null}, "system": "monolayer antimonene on TaS₂", "channel": "antimonene", "contact": "TaS₂", "contact_structure": "2H", "contact_face": "(0001)", "method": "One unstrained sheet on a slab of the contact, relaxed in r²SCAN+rVV10 by our DFT code, with 0.1 eV of Gaussian smearing, from a structure that the learned potential PET-MAD had chosen and relaxed. The free sheet's HSE06 band edges, with spin–orbit shifts from r²SCAN in VASP, are placed by the electrostatic potential at the sheet's innermost atoms. The values are the cells' weighted mean.", "check_against_measurements": {"summary": "Against published spectra of 18 monolayers on clean conductors (such as those of Bruix et al.), hole barriers were 0.20 eV off (root mean square, and 0.64 at worst), and the change from one channel to another 0.13 eV off, while three monolayer transistors' electron barriers (Xing et al. and Liu et al.) were 0.16 to 0.63 eV under the calculated ones. The change from one contact to another is much less sure: in those spectra it was 0.23 eV off, no better than predicting no change (0.20), and in devices, mostly of thicker flakes that were calculated as one sheet, it was 0.34 eV off against 0.42, a gain that rests on one laboratory's series, with only 5 of 14 large calculated changes measured at half their size or more. One more measured contact gave no result, as its relaxation didn't settle. A later comparison, with one spectrum each of MoSSe, WSSe, PtTe₂, phosphorene, arsenene and PbI₂ (such as that of Sakano et al.), was worse: their hole barriers were 0.38 eV off (0.73 for phosphorene), and a change of channel 0.41 eV, against 0.73 for predicting none. Beyond those, only the dichalcogenides of Mo and W, PtSe₂, InSe and GaSe were compared. The other properties, the metallic compounds and most of the other contacts weren't.", "properties": {"electron barrier": {"bar": "missed, with an error of 0.23 eV in a change of contact in spectra, against 0.20 for predicting no change, though it met the bar in devices and, over all the spectra, for a change of channel", "least_change_taken_as_resolved": "0.45 eV"}, "hole barrier": {"bar": "missed, with an error of 0.23 eV in a change of contact in spectra, against 0.20 for predicting no change, though it met the bar in devices and, over all the spectra, for a change of channel", "least_change_taken_as_resolved": "0.45 eV"}}, "failed": {"a barrier's change between two contacts, against spectra": "an error in a change of 0.23 eV, against a bar of 0.40 and 0.20 for predicting no change, though it beat that against devices"}}, "limits": "This is an ideal, clean and static contact to an undoped sheet, unlike a metal that is evaporated straight onto one. The free sheet's edges are moved rigidly, which leaves out the contact's screening of the gap and the mixing of their states. Barriers read from transistors can be far lower. Only pure Fe, Co and Ni have spin, and no charge density wave is looked for, though a contact's free top layer can relax into one. The sheet can shift one thin slab's work function by up to about 0.3 eV.", "caution": "Some of these results are doubtful; see the notes after them.", "definitions": "The electron barrier is the sheet's conduction edge less the Fermi level, and the hole barrier the Fermi level less its valence edge. The spacing is between the two facing planes of atoms. The work of separation parts the two without letting either relax.", "free_sheet": {"structure": "buckled honeycomb", "lattice_A": [4.071, 4.071], "ionisation_energy_eV": 4.9, "electron_affinity_eV": 3.431}, "values": {"electron_barrier_eV": 1.644, "hole_barrier_eV": -0.175, "work_function_of_slab_underside_eV": 6.107, "vacuum_level_change_on_adding_sheet_eV": -1.005, "rigid_work_of_separation_J_per_m2": 0.313, "spacing_between_outer_planes_A": 3.257}, "cells": [{"contact_thickness": "2 layers", "contact_strains": [0.0344, -0.033], "area_A2": 200.9, "weight": 1, "values": {"electron_barrier_eV": 1.644, "hole_barrier_eV": -0.175, "work_function_of_slab_underside_eV": 6.107, "vacuum_level_change_on_adding_sheet_eV": -1.005, "rigid_work_of_separation_J_per_m2": 0.313, "spacing_between_outer_planes_A": 3.257}, "largest_force_eV_per_A": 0.033, "structure_from_learned_potential": {"cell_A": [[-12.212, -7.051, 0.0], [4.071, -14.101, 0.0], [0.0, 0.0, 28.153]], "symbols": ["Sb", "Sb", "Sb", "Sb", "Sb", "Sb", "Sb", "Sb", "Sb", "Sb", "Sb", "Sb", "Sb", "Sb", "Sb", "Sb", "Sb", "Sb", "Sb", "Sb", "Sb", "Sb", "Sb", "Sb", "Sb", "Sb", "Sb", "Sb", "S", "S", "S", "S", "S", "S", "S", "S", "S", "S", "S", "S", "S", "S", "S", "S", "S", "S", "S", "S", "S", "Ta", "Ta", "Ta", "Ta", "Ta", "Ta", "Ta", "Ta", "Ta", "Ta", "Ta", "Ta", "Ta", "Ta", "Ta", "Ta", "Ta", "Ta", "Ta", "Ta", "Ta", "S", "S", "S", "S", "S", "S", "S", "S", "S", "S", "S", "S", "S", "S", "S", "S", "S", "S", "S", "S", "S", "S", "S", "S", "S", "S", "S", "S", "S", "S", "S", "S", "S", "S", "S", "S", "S", "S", "S", "S", "S", "S", "Ta", "Ta", "Ta", "Ta", "Ta", "Ta", "Ta", "Ta", "Ta", "Ta", "Ta", "Ta", "Ta", "Ta", "Ta", "Ta", "Ta", "Ta", "Ta", "Ta", "Ta", "S", "S", "S", "S", "S", "S", "S", "S", "S", "S", "S", "S", "S", "S", "S", "S", "S", "S", "S", "S", "S"], "positions_A": [[-7.996, -25.643, 19.447], [-5.972, -24.446, 21.108], [-9.988, -22.133, 19.382], [-7.982, -20.955, 21.077], [-12.027, -18.57, 19.428], [-9.998, -17.408, 21.105], [-5.943, -22.123, 19.412], [-3.906, -21.01, 21.121], [-8.001, -18.607, 19.408], [-5.949, -17.473, 21.082], [-10.06, -15.047, 19.452], [-8.006, -13.871, 21.093], [-1.839, -22.138, 19.46], [0.181, -20.97, 21.153], [-3.901, -18.668, 19.444], [-1.852, -17.472, 21.081], [-5.953, -15.082, 19.474], [-3.854, -13.912, 21.064], [-7.982, -11.502, 19.456], [-5.912, -10.384, 21.123], [0.185, -18.659, 19.432], [2.178, -17.403, 21.091], [-1.815, -15.114, 19.422], [0.215, -13.892, 21.063], [-3.849, -11.518, 19.459], [-1.816, -10.362, 21.143], [-1.863, -8.021, 19.465], [0.142, -6.817, 21.144], [0.1, 0.068, 16.434], [-4.398, -3.275, 16.382], [-1.077, -2.968, 16.44], [-8.812, -6.646, 16.41], [-5.538, -6.312, 16.42], [-2.234, -5.993, 16.447], [1.091, -5.684, 16.406], [-9.973, -9.711, 16.423], [-6.692, -9.381, 16.396], [-3.409, -9.036, 16.42], [-0.083, -8.692, 16.42], [-7.833, -12.416, 16.316], [-4.581, -12.069, 16.299], [-1.292, -11.709, 16.371], [2.045, -11.351, 16.397], [-8.972, -15.401, 16.33], [-5.712, -15.053, 16.235], [-2.472, -14.704, 16.28], [0.835, -14.367, 16.393], [-6.854, -18.046, 16.338], [-3.597, -17.7, 16.314], [0.442, -1.846, 14.891], [-4.014, -5.199, 14.87], [-0.72, -4.871, 14.888], [-8.482, -8.56, 14.867], [-5.188, -8.218, 14.866], [-1.889, -7.891, 14.882], [1.407, -7.567, 14.834], [-9.643, -11.587, 14.834], [-6.357, -11.238, 14.783], [-3.058, -10.9, 14.811], [0.243, -10.579, 14.846], [-7.514, -14.276, 14.728], [-4.216, -13.922, 14.7], [-0.916, -13.587, 14.795], [2.381, -13.264, 14.861], [-8.67, -17.306, 14.801], [-5.372, -16.962, 14.731], [-2.072, -16.611, 14.768], [-2.848, -2.175, 14.859], [-6.537, -19.984, 14.848], [-7.312, -5.538, 14.833], [0.09, 0.028, 13.322], [-4.327, -3.323, 13.287], [-1.056, -2.98, 13.336], [-8.827, -6.678, 13.304], [-5.514, -6.328, 13.313], [-2.227, -5.994, 13.338], [1.04, -5.658, 13.308], [-10.0, -9.675, 13.319], [-6.703, -9.313, 13.292], [-3.402, -8.982, 13.31], [-0.125, -8.68, 13.312], [-7.882, -12.348, 13.23], [-4.564, -11.991, 13.213], [-1.263, -11.682, 13.272], [2.013, -11.39, 13.291], [-9.056, -15.417, 13.239], [-5.732, -15.068, 13.163], [-2.397, -14.721, 13.202], [0.892, -14.398, 13.294], [-6.904, -18.123, 13.244], [-3.569, -17.774, 13.228], [-10.403, -7.834, 10.112], [-2.649, -4.141, 10.112], [0.646, -3.805, 10.112], [-7.107, -7.498, 10.112], [-3.812, -7.162, 10.112], [-0.517, -6.827, 10.112], [-9.434, -13.542, 10.112], [-8.27, -10.52, 10.112], [-4.975, -10.184, 10.112], [-1.68, -9.848, 10.112], [1.615, -9.513, 10.112], [-6.138, -13.206, 10.112], [-2.843, -12.87, 10.112], [0.452, -12.534, 10.112], [-8.464, -19.249, 10.112], [-7.301, -16.227, 10.112], [-4.006, -15.892, 10.112], [-0.711, -15.556, 10.112], [-1.486, -1.119, 10.112], [-5.169, -18.913, 10.112], [-5.944, -4.476, 10.112], [0.323, -1.902, 8.561], [-4.135, -5.26, 8.561], [-0.84, -4.924, 8.561], [-8.594, -8.617, 8.561], [-5.298, -8.282, 8.561], [-2.003, -7.946, 8.561], [1.292, -7.61, 8.561], [-9.757, -11.639, 8.561], [-6.461, -11.303, 8.561], [-3.166, -10.968, 8.561], [0.129, -10.632, 8.561], [-7.624, -14.325, 8.561], [-4.329, -13.989, 8.561], [-1.034, -13.653, 8.561], [2.262, -13.318, 8.561], [-8.787, -17.346, 8.561], [-5.492, -17.011, 8.561], [-2.197, -16.675, 8.561], [-2.972, -2.238, 8.561], [-6.655, -20.032, 8.561], [-7.43, -5.596, 8.561], [-10.403, -7.834, 7.0], [-2.649, -4.141, 7.0], [0.646, -3.805, 7.0], [-7.107, -7.498, 7.0], [-3.812, -7.162, 7.0], [-0.517, -6.827, 7.0], [-9.434, -13.542, 7.0], [-8.27, -10.52, 7.0], [-4.975, -10.184, 7.0], [-1.68, -9.848, 7.0], [1.615, -9.513, 7.0], [-6.138, -13.206, 7.0], [-2.843, -12.87, 7.0], [0.452, -12.534, 7.0], [-8.464, -19.249, 7.0], [-7.301, -16.227, 7.0], [-4.006, -15.892, 7.0], [-0.711, -15.556, 7.0], [-1.486, -1.119, 7.0], [-5.169, -18.913, 7.0], [-5.944, -4.476, 7.0]]}, "structure_after_dft": {"cell_A": [[-12.212, -7.051, 0.0], [4.071, -14.101, 0.0], [0.0, 0.0, 28.153]], "symbols": ["Sb", "Sb", "Sb", "Sb", "Sb", "Sb", "Sb", "Sb", "Sb", "Sb", "Sb", "Sb", "Sb", "Sb", "Sb", "Sb", "Sb", "Sb", "Sb", "Sb", "Sb", "Sb", "Sb", "Sb", "Sb", "Sb", "Sb", "Sb", "S", "S", "S", "S", "S", "S", "S", "S", "S", "S", "S", "S", "S", "S", "S", "S", "S", "S", "S", "S", "S", "Ta", "Ta", "Ta", "Ta", "Ta", "Ta", "Ta", "Ta", "Ta", "Ta", "Ta", "Ta", "Ta", "Ta", "Ta", "Ta", "Ta", "Ta", "Ta", "Ta", "Ta", "S", "S", "S", "S", "S", "S", "S", "S", "S", "S", "S", "S", "S", "S", "S", "S", "S", "S", "S", "S", "S", "S", "S", "S", "S", "S", "S", "S", "S", "S", "S", "S", "S", "S", "S", "S", "S", "S", "S", "S", "S", "S", "Ta", "Ta", "Ta", "Ta", "Ta", "Ta", "Ta", "Ta", "Ta", "Ta", "Ta", "Ta", "Ta", "Ta", "Ta", "Ta", "Ta", "Ta", "Ta", "Ta", "Ta", "S", "S", "S", "S", "S", "S", "S", "S", "S", "S", "S", "S", "S", "S", "S", "S", "S", "S", "S", "S", "S"], "positions_A": [[-7.992, -25.64, 19.53], [-5.978, -24.455, 21.182], [-9.986, -22.145, 19.508], [-7.985, -20.964, 21.178], [-12.028, -18.598, 19.522], [-10.017, -17.411, 21.172], [-5.951, -22.12, 19.529], [-3.908, -21.004, 21.193], [-8.014, -18.625, 19.528], [-5.96, -17.469, 21.144], [-10.067, -15.064, 19.53], [-8.016, -13.878, 21.132], [-1.854, -22.133, 19.548], [0.182, -20.981, 21.2], [-3.913, -18.668, 19.543], [-1.856, -17.484, 21.143], [-5.964, -15.094, 19.548], [-3.871, -13.916, 21.103], [-7.992, -11.496, 19.55], [-5.918, -10.381, 21.178], [0.189, -18.66, 19.525], [2.185, -17.427, 21.167], [-1.813, -15.123, 19.526], [0.208, -13.906, 21.147], [-3.863, -11.519, 19.54], [-1.823, -10.366, 21.185], [-1.867, -8.029, 19.532], [0.136, -6.824, 21.184], [0.1, 0.063, 16.329], [-4.381, -3.28, 16.273], [-1.073, -2.97, 16.323], [-8.804, -6.653, 16.307], [-5.523, -6.316, 16.302], [-2.225, -5.995, 16.32], [1.095, -5.682, 16.295], [-9.971, -9.707, 16.314], [-6.686, -9.376, 16.288], [-3.402, -9.03, 16.301], [-0.08, -8.688, 16.307], [-7.826, -12.407, 16.231], [-4.569, -12.06, 16.215], [-1.285, -11.702, 16.273], [2.046, -11.35, 16.302], [-8.968, -15.4, 16.245], [-5.697, -15.054, 16.177], [-2.448, -14.706, 16.202], [0.844, -14.368, 16.292], [-6.848, -18.054, 16.26], [-3.578, -17.709, 16.231], [0.446, -1.841, 14.776], [-4.008, -5.196, 14.747], [-0.712, -4.867, 14.766], [-8.48, -8.557, 14.754], [-5.187, -8.22, 14.745], [-1.882, -7.896, 14.76], [1.42, -7.57, 14.731], [-9.635, -11.583, 14.73], [-6.35, -11.237, 14.686], [-3.052, -10.899, 14.706], [0.251, -10.583, 14.742], [-7.498, -14.275, 14.657], [-4.207, -13.919, 14.634], [-0.909, -13.577, 14.697], [2.383, -13.257, 14.758], [-8.66, -17.308, 14.715], [-5.362, -16.961, 14.663], [-2.066, -16.607, 14.673], [-2.843, -2.169, 14.743], [-6.535, -19.982, 14.75], [-7.307, -5.54, 14.728], [0.094, 0.039, 13.211], [-4.325, -3.312, 13.17], [-1.05, -2.975, 13.215], [-8.823, -6.669, 13.194], [-5.51, -6.322, 13.192], [-2.216, -5.993, 13.214], [1.059, -5.664, 13.195], [-9.994, -9.678, 13.203], [-6.7, -9.321, 13.176], [-3.398, -8.987, 13.188], [-0.108, -8.682, 13.196], [-7.867, -12.362, 13.134], [-4.56, -12.004, 13.116], [-1.261, -11.681, 13.161], [2.026, -11.38, 13.184], [-9.028, -15.417, 13.146], [-5.715, -15.07, 13.088], [-2.396, -14.716, 13.109], [0.892, -14.386, 13.181], [-6.885, -18.11, 13.154], [-3.564, -17.761, 13.132], [-10.403, -7.834, 10.186], [-2.649, -4.141, 10.186], [0.646, -3.805, 10.186], [-7.107, -7.498, 10.186], [-3.812, -7.162, 10.186], [-0.517, -6.827, 10.186], [-9.434, -13.542, 10.186], [-8.27, -10.52, 10.186], [-4.975, -10.184, 10.186], [-1.68, -9.848, 10.186], [1.615, -9.513, 10.186], [-6.138, -13.206, 10.186], [-2.843, -12.87, 10.186], [0.452, -12.534, 10.186], [-8.464, -19.249, 10.186], [-7.301, -16.227, 10.186], [-4.006, -15.892, 10.186], [-0.711, -15.556, 10.186], [-1.486, -1.119, 10.186], [-5.169, -18.913, 10.186], [-5.944, -4.476, 10.186], [0.323, -1.902, 8.636], [-4.135, -5.26, 8.636], [-0.84, -4.924, 8.636], [-8.594, -8.617, 8.636], [-5.298, -8.282, 8.636], [-2.003, -7.946, 8.636], [1.292, -7.61, 8.636], [-9.757, -11.639, 8.636], [-6.461, -11.303, 8.636], [-3.166, -10.968, 8.636], [0.129, -10.632, 8.636], [-7.624, -14.325, 8.636], [-4.329, -13.989, 8.636], [-1.034, -13.653, 8.636], [2.262, -13.318, 8.636], [-8.787, -17.346, 8.636], [-5.492, -17.011, 8.636], [-2.197, -16.675, 8.636], [-2.972, -2.238, 8.636], [-6.655, -20.032, 8.636], [-7.43, -5.596, 8.636], [-10.403, -7.834, 7.077], [-2.649, -4.141, 7.077], [0.646, -3.805, 7.077], [-7.107, -7.498, 7.077], [-3.812, -7.162, 7.077], [-0.517, -6.827, 7.077], [-9.434, -13.542, 7.077], [-8.27, -10.52, 7.077], [-4.975, -10.184, 7.077], [-1.68, -9.848, 7.077], [1.615, -9.513, 7.077], [-6.138, -13.206, 7.077], [-2.843, -12.87, 7.077], [0.452, -12.534, 7.077], [-8.464, -19.249, 7.077], [-7.301, -16.227, 7.077], [-4.006, -15.892, 7.077], [-0.711, -15.556, 7.077], [-1.486, -1.119, 7.077], [-5.169, -18.913, 7.077], [-5.944, -4.476, 7.077]]}}], "notes_on_the_results": {"notes": ["the contact's top layer has distorted, by up to 0.10 Å, as in a charge density wave that fits this cell or by the sheet's pull, while the slab's bottom was held flat, so the barriers and the step in the vacuum level include any change that this makes in the contact", "in the slab's own method the sheet's valence edge lies at +0.00 eV from the Fermi level, so with 0.1 eV of smearing holes enter that band and hold the Fermi level there; the hole barrier uses HSE06's edge with its spin–orbit shift, which lies at +0.17 eV from that one", "a negative hole barrier means that there is none, and its size is overstated, by up to 0.17 eV, since in the slab's own method, which has no spin–orbit coupling, that band begins to fill so much later"]}, "run_times": ["starting structure from the learned potential PET-MAD (154 atoms): 50 s on 16 vCPUs (AMD EPYC).", "r²SCAN+rVV10 relaxation in our DFT code (154 atoms): 473 s on 60 vCPUs (AMD EPYC).", "r²SCAN+rVV10 single point in our DFT code (154 atoms): 285 s on 60 vCPUs (AMD EPYC).", "r²SCAN+rVV10 single points on the whole and its two parts in our DFT code (154 atoms): 203 s on 60 vCPUs (AMD EPYC)."]}